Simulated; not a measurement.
{"title": "H* + H* → H₂(g), at neighbouring atoms of two dimers in one row (Si–H and Si–H) on Si(001)-2×1, with one Sb atom just under the site", "sort": "recombinative desorption", "process": "epitaxy on Si from the vapour, or its doping, pretreatment or contamination", "equation": "H* + H* → H₂(g)", "surface": "Si(001)-2×1, with one Sb atom just under the site: rows of dimers, eight to a cell. It is clean but for the reacting site. The site is neighbouring atoms of two dimers in one row (Si and Si), which each bear H. In the equation, * marks a group on the surface.", "series": [{"series": "recombinative desorption, as a guest atom changes (reaction: H* + H* → H₂(g); crystal: Si; face: (001)-2×1; cover of the other sites: none; at neighbouring atoms of two dimers in one row (Si–H and Si–H))", "what_changes": "a guest atom", "here": "with one Sb atom just under the site"}, {"series": "recombinative desorption, as the site changes (reaction: H* + H* → H₂(g); crystal: Si; face: (001)-2×1; cover of the other sites: none; a guest atom: with one Sb atom just under the site)", "what_changes": "the site", "here": "at neighbouring atoms of two dimers in one row (Si–H and Si–H)"}, {"series": "recombinative desorption, as the reaction changes (crystal: Si; face: (001)-2×1; cover of the other sites: none; site: neighbouring atoms of two dimers in one row; a guest atom: with one Sb atom just under the site)", "what_changes": "the reaction", "here": "H* + H* → H₂(g), at neighbouring atoms of two dimers in one row (Si–H and Si–H)"}, {"series": "recombinative desorption, as the cover of the other sites changes (reaction: H* + H* → H₂(g); crystal: Si; face: (001)-2×1; a guest atom: with one Sb atom just under the site; at neighbouring atoms of two dimers in one row (Si–H and Si–H))", "what_changes": "the cover of the other sites", "here": "none"}], "method": {"slab": "The slab has 7 atomic layers, and was built at the bulk's r²SCAN+rVV10 lattice constants. Its lowest two layers are held, as is the underside's ending of H. The top's reconstruction and cover were chosen, and weren't tested against others. For this record DFT relaxed all but the 64 held atoms of the slab's 146 (Si₁₁₁SbH₃₄), in a periodic cell of 15.37 by 15.37 Å at 90° (2.36 nm²) that is 25 Å high.", "dft": "Plane-wave PAW DFT in our DFT code, with a cutoff of 510 eV (around which the plane waves fade out), the single k-point (0.25, 0.25), Gaussian smearing of 0.02 eV and a dipole correction. Each gas is one molecule in a box, at the same cutoff. Structures were converged on r²SCAN+rVV10's own forces, to 0.03 eV/Å unless a doubt says otherwise, by our optimiser, in which a learned potential only chooses the next point. Each energy is then a single point with a search for lower electronic states, magnetic ones included. The values in HSE06-D3(BJ), rev-vdW-DF2 and RPBE are such single points on r²SCAN+rVV10's structures, and not those methods' own minima or saddles. RPBE has no dispersion term, so can put a state that dispersion binds, as it does a large adsorbed molecule, far too high.", "search": "Paths were searched with the potential PET-MAD (PET-MAD-S 1.6, learned from r²SCAN without spin), with D3(BJ) added. From 1 choice of reacting atoms it relaxed 95 poses with the bonds half made, tried to climb from 1 of them to saddles, and drove the bonds from 10 other starts, and found 11 paths, repeats included. 2 of the lowest paths were then tried in DFT. The record gives one that runs downhill from the gas if there is one, and otherwise the lowest, preferring those without side reactions. Each saddle has a negative curvature in DFT, and was followed down on both sides. A lower path, or another reaction altogether, may exist.", "zero_point_terms": "They are harmonic, from the vibrations of 9 atoms at and around the reacting bonds, with all the others held. Each is for r²SCAN+rVV10's own states, and needn't suit a method whose value is between others.", "warnings": "The optimiser's points go through the program's interface for dynamics, which can warn of a trajectory's energy whenever the search jumps to an unrelated structure. A real change of electronic state at a given structure shows against its single point, and is then listed as a doubt."}, "known_errors": ["This sort of step missed our check against measurements. Against 6 measured barriers to the desorption of H₂ from Si, Ge and diamond, and of HCl and HBr from Ge, with zero-point terms added and the lowest of our mechanisms for each, r²SCAN+rVV10 was off by 0.33 eV on average (15% of their mean size), and too high in 4. On the same structures the error was 0.34 eV (15%) in HSE06-D3(BJ), 0.43 eV (19%) in rev-vdW-DF2, 0.49 eV (21%) in RPBE. Of 8 differences over 0.3 eV between those cases, r²SCAN+rVV10 had the right sign in 8, and was off by 0.63 eV (39%) on average. Most of the references rest on desorption peaks with an assumed prefactor, and are uncertain by about 15%. The largest misses, on diamond, are each for one mechanism. ", "In 94 random steps of this kind, a second search with two to four times the tries found a path more than 0.1 eV lower, or one with no barrier, in 6, where barriers averaged 1.0 eV. Six slower ones hadn't ended, and neither search can find a mechanism that wasn't among its routes.", "On our structures, mostly of non-metals, VASP's single points repeated 133 of r²SCAN+rVV10's barriers to 0.008 eV on average (1% of their mean size), and 159 reaction energies to 0.012 eV (1%). A finer k-mesh moved such values by under 0.01 eV on average (under 1%), and by 0.17 eV at most.", "Energies are electronic ones, extrapolated to no smearing, with no zero-point, thermal or entropy terms and no spin–orbit coupling. They hold for this slab and coverage, and the slab's size wasn't varied for this case."], "reacting_bonds": {"site_and_mechanism": "the two groups join and leave", "bonds_to_form": ["H145–H146"], "bonds_to_break": ["Si11–H145", "Si15–H146"]}, "outcome": "One saddle was found on the path.", "values": [{"quantity": "barrier", "definition": "The energy of the saddle less that of the surface before the step.", "eV": {"r²SCAN+rVV10": 2.2, "HSE06-D3(BJ)": 2.16, "rev-vdW-DF2": 1.89, "RPBE": 1.95}, "agreement": "The slab's 3 methods with dispersion span 0.31 eV, or 14% of r²SCAN+rVV10's value.", "zero_point_term_to_add_eV": {"r²SCAN+rVV10": -0.09}}, {"quantity": "reverse barrier", "definition": "The energy of the saddle less that of the path's end.", "eV": {"r²SCAN+rVV10": 0.19, "HSE06-D3(BJ)": 0.2, "rev-vdW-DF2": 0.23, "RPBE": 0.31}, "agreement": "The slab's 3 methods with dispersion span 0.04 eV, or 21% of r²SCAN+rVV10's value.", "zero_point_term_to_add_eV": {"r²SCAN+rVV10": 0.02}}, {"quantity": "reaction energy", "definition": "The energy of the products apart less that of the surface before the step. It's negative where the step releases energy. The surface after is the lowest of 3 relaxed forms.", "eV": {"r²SCAN+rVV10": 2.06, "HSE06-D3(BJ)": 2.05, "rev-vdW-DF2": 1.73, "RPBE": 1.63}, "agreement": "The slab's 3 methods with dispersion agree on the sign, and span 0.33 eV, or 16% of r²SCAN+rVV10's value. RPBE, without dispersion, has the same sign as r²SCAN+rVV10.", "zero_point_term_to_add_eV": {"r²SCAN+rVV10": -0.16}}, {"quantity": "reaction energy before anything leaves", "definition": "The energy of the path's end less that of the surface before the step.", "eV": {"r²SCAN+rVV10": 2.01, "HSE06-D3(BJ)": 1.96, "rev-vdW-DF2": 1.66, "RPBE": 1.64}, "agreement": "The slab's 3 methods with dispersion agree on the sign, and span 0.35 eV, or 17% of r²SCAN+rVV10's value. RPBE, without dispersion, has the same sign as r²SCAN+rVV10.", "zero_point_term_to_add_eV": {"r²SCAN+rVV10": -0.11}}, {"quantity": "desorption energy of what leaves", "definition": "The energy of the products apart less that of the path's end. It includes the surface's relaxation afterwards, and no barrier to it was searched for.", "eV": {"r²SCAN+rVV10": 0.05, "HSE06-D3(BJ)": 0.09, "rev-vdW-DF2": 0.07, "RPBE": -0.01}, "agreement": "The slab's 3 methods with dispersion agree on the sign, and span 0.04 eV.", "zero_point_term_to_add_eV": {"r²SCAN+rVV10": -0.05}}], "rate_constants": {"about": "log₁₀ of rates in s⁻¹ over one saddle at one site, by harmonic transition-state theory. Each takes its method's energies, and r²SCAN+rVV10's quantum vibrations of the atoms that the zero-point terms cover, with those under 50 cm⁻¹ raised to that. The spread is that of the methods with dispersion. It isn't the whole error, since tunnelling, other paths, anharmonic motion and the other atoms' entropy are left out. None is given where a barrier is too low for the theory, or from a molecule that the method binds by under 3kT. They haven't been checked against measurements, and aren't rates of growth or etching.", "tables": [{"of": "From the surface before the step over the saddle.", "rates": [{"celsius": 400, "log10_per_second": {"r²SCAN+rVV10": -2.2, "HSE06-D3(BJ)": -1.9, "rev-vdW-DF2": 0.1, "RPBE": -0.3}, "spread_in_decades": 2.3}, {"celsius": 600, "log10_per_second": {"r²SCAN+rVV10": 1.6, "HSE06-D3(BJ)": 1.8, "rev-vdW-DF2": 3.3, "RPBE": 3.0}, "spread_in_decades": 1.7}, {"celsius": 800, "log10_per_second": {"r²SCAN+rVV10": 3.9, "HSE06-D3(BJ)": 4.1, "rev-vdW-DF2": 5.4, "RPBE": 5.1}, "spread_in_decades": 1.5}, {"celsius": 1000, "log10_per_second": {"r²SCAN+rVV10": 5.5, "HSE06-D3(BJ)": 5.7, "rev-vdW-DF2": 6.7, "RPBE": 6.5}, "spread_in_decades": 1.2}]}]}, "notes": ["HSE06-D3(BJ)'s values are less sure, since the program warned of the surface before the step, the saddle, the path's end and the surface after the step (dispersion reference change, gap may close)."], "states": {"about": "All of these are r²SCAN+rVV10's, unless a key names another method. An atom's number is its place in the cell, and a bonded neighbour is any atom within about 1.3 times the sum of the covalent radii, which at a saddle can be a mere contact. Energies count from the surface before the step, with any arriving gas far away. An imaginary wavenumber is from DFT's curvature along a direction that the optimiser's model gave, so its size is a lower limit. Stiff vibrations are the harmonic ones above 1300 cm⁻¹, of the atoms around the reacting bonds alone. Bader's charges are left out where their basins were doubtful, and on a slab with covalent bonds between like atoms, where their signs can mislead. Löwdin's are on another scale, and are too positive by the electrons that their orbitals miss, as their mean shows. Atoms' moments are Hirshfeld's. A slab's gap and edges are those of the whole thin slab at its k-points, surface states and underside included, so they aren't the material's own. Those points omit Γ, so they can overstate even the slab's gap, and serve only to compare states. Where a molecule has no bound empty level, its LUMO is a state of its box. The dipole is the whole cell's, and is positive where its positive end is on top.", "in_order": [{"state": "the surface before the step", "is": "a minimum", "energy_eV": 0.0, "lengths_Å": {"H145–H146": 3.74, "Si11–H145": 1.49, "Si15–H146": 1.49}, "stiff_vibrations_per_cm": [2159, 2168], "bonded_neighbours_Å": {"Si11": "H145 1.49, Si27 2.36, Si12 2.42, Sb23 2.59", "Si15": "H146 1.49, Si31 2.35, Si27 2.35, Si16 2.39", "H145": "Si11 1.49", "H146": "Si15 1.49"}, "loewdin_charges_e": {"Si11": 0.17, "Si15": 0.17, "H145": -0.04, "H146": -0.04, "mean of all atoms": 0.04}, "moments_muB": {"cell": 1.0, "Si16": 0.57}, "gap_eV": {"r²SCAN+rVV10": 0.39, "HSE06-D3(BJ)": 0.73}, "band_edges_from_the_vacuum_eV": {"r²SCAN+rVV10": {"highest_filled": -5.12, "lowest_empty": -4.73}, "HSE06-D3(BJ)": {"highest_filled": -5.26, "lowest_empty": -4.53}}, "dipole_e_Å": -0.35}, {"state": "the path's start", "is": "a minimum", "energy_eV": 0.0, "lengths_Å": {"H145–H146": 3.74, "Si11–H145": 1.49, "Si15–H146": 1.49}}, {"state": "the saddle", "is": "a saddle", "energy_eV": 2.2, "lengths_Å": {"H145–H146": 0.81, "Si11–H145": 2.16, "Si15–H146": 2.23}, "angles_deg": {"Si11–H145–H146": 126, "Si15–H146–H145": 133}, "imaginary_wavenumber_per_cm": 193, "stiff_vibrations_per_cm": [3117], "bonded_neighbours_Å": {"Si11": "Si27 2.32, Si12 2.37, Sb23 2.58", "Si15": "Si27 2.34, Si16 2.35, Si31 2.37", "H145": "H146 0.81", "H146": "H145 0.81"}, "loewdin_charges_e": {"Si11": 0.14, "Si15": -0.07, "H145": 0.01, "H146": 0.04, "mean of all atoms": 0.04}, "moments_muB": {"cell": 1.0, "Si16": 0.35}, "gap_eV": {"r²SCAN+rVV10": 0.19, "HSE06-D3(BJ)": 0.35}, "dipole_e_Å": -0.33}, {"state": "the path's end", "is": "a minimum", "energy_eV": 2.01, "lengths_Å": {"H145–H146": 0.74, "Si11–H145": 3.46, "Si15–H146": 3.52}, "stiff_vibrations_per_cm": [4374], "bonded_neighbours_Å": {"Si11": "Si27 2.30, Si12 2.32, Sb23 2.55", "Si15": "Si16 2.35, Si27 2.37, Si31 2.38", "H145": "H146 0.74", "H146": "H145 0.74"}, "loewdin_charges_e": {"Si11": 0.18, "Si15": -0.13, "H145": 0.04, "H146": 0.03, "mean of all atoms": 0.04}, "moments_muB": {"cell": 1.0, "Si8": 0.24, "Si11": 0.12}, "gap_eV": {"r²SCAN+rVV10": 0.19, "HSE06-D3(BJ)": 0.32}, "dipole_e_Å": -0.35}, {"state": "the surface after the step", "is": "a minimum", "bonded_neighbours_Å": {"Si11": "Si12 2.37, Si27 2.41, Sb23 2.64", "Si15": "Si31 2.31, Si27 2.31, Si16 2.33"}, "loewdin_charges_e": {"Si11": -0.12, "Si15": 0.21, "mean of all atoms": 0.04}, "moments_muB": {"cell": 1.0, "Si12": 0.23, "Si7": 0.14}, "gap_eV": {"r²SCAN+rVV10": 0.19, "HSE06-D3(BJ)": 0.33}, "band_edges_from_the_vacuum_eV": {"r²SCAN+rVV10": {"highest_filled": -4.92, "lowest_empty": -4.73}, "HSE06-D3(BJ)": {"highest_filled": -4.86, "lowest_empty": -4.54}}, "dipole_e_Å": -0.36}, {"state": "the leaving gas", "is": "a molecule of H₂", "lengths_Å": {"H145–H146": 0.74}, "stiff_vibrations_per_cm": [4431], "bonded_neighbours_Å": {"H145": "H146 0.74", "H146": "H145 0.74"}, "loewdin_charges_e": {"H145": 0.04, "H146": 0.04, "mean of all atoms": 0.04}, "homo_lumo_gap_eV": {"r²SCAN+rVV10": 10.91, "HSE06-D3(BJ)": 11.49}}]}, "structures": {"about": "Positions in Å of the reacting groups and the atoms that hold them, with the vacuum along +z. The slab is periodic in its plane, so two bonded atoms may be printed a cell apart. The minima and saddles are r²SCAN+rVV10's.", "the path's start": "Si11 8.62 7.86 15.14; Si12 11.03 7.72 15.33; Si15 8.47 11.54 14.99; Si16 10.85 11.52 14.89; Sb23 7.76 5.74 13.93; Si27 7.83 9.62 13.79; Si31 7.80 13.42 13.75; H145 7.92 7.82 16.46; H146 7.91 11.56 16.38", "the saddle": "Si11 8.74 7.93 14.88; Si12 11.06 7.70 15.33; Si15 8.39 11.50 15.11; Si16 10.70 11.50 14.67; Sb23 7.76 5.72 13.96; Si27 7.81 9.71 13.71; Si31 7.79 13.38 13.81; H145 8.23 9.10 16.62; H146 8.17 9.90 16.65", "the path's end": "Si11 8.80 7.89 14.61; Si12 11.01 7.71 15.28; Si15 8.33 11.57 15.29; Si16 10.55 11.54 14.53; Sb23 7.74 5.67 13.93; Si27 7.79 9.80 13.81; Si31 7.80 13.35 13.80; H145 6.73 8.27 17.35; H146 6.93 8.97 17.19"}, "run_times": ["relaxations with the learned potential PET-MAD and D3(BJ) (146 atoms): 94 s on 8 vCPUs (AMD EPYC).", "r²SCAN+rVV10 relaxation in our DFT code, with the learned potential PET-MAD choosing the steps, 9 runs (144 to 148 atoms): 151 to 524 s each on 16 vCPUs (AMD EPYC).", "r²SCAN+rVV10 single point in our DFT code, with a search for lower electronic states, 11 runs (144 to 146 atoms): 101 to 386 s each on 16 vCPUs (AMD EPYC).", "search for the step's paths with the learned potential PET-MAD and D3(BJ) (146 atoms): 800 s on 16 vCPUs (AMD EPYC).", "r²SCAN+rVV10 search for saddles and their ends in our DFT code, with the learned potential PET-MAD choosing the steps (146 atoms): 2,068 s on 16 vCPUs (AMD EPYC).", "r²SCAN+rVV10 relaxation of a molecule in our DFT code, with the learned potential PET-MAD choosing the steps (2 atoms): 12 s on 8 vCPUs (AMD EPYC).", "r²SCAN+rVV10 single point of a molecule in our DFT code, with a search for lower electronic states (2 atoms): 18 s on 8 vCPUs (AMD EPYC).", "rev-vdW-DF2 single point of a molecule in our DFT code, with a search for lower electronic states (2 atoms): 11 s on 8 vCPUs (AMD EPYC).", "RPBE single point of a molecule in our DFT code, with a search for lower electronic states (2 atoms): 5 s on 8 vCPUs (AMD EPYC).", "HSE06-D3(BJ) single point of a molecule in our DFT code, with a search for lower electronic states (2 atoms): 10 s on 8 vCPUs (AMD EPYC).", "rev-vdW-DF2 single point in our DFT code, with a search for lower electronic states (146 atoms): 88 s on 16 vCPUs (AMD EPYC).", "RPBE single point in our DFT code, with a search for lower electronic states (146 atoms): 96 s on 16 vCPUs (AMD EPYC).", "HSE06-D3(BJ) single point in our DFT code, with a search for lower electronic states (146 atoms): 23 s on one H200.", "rev-vdW-DF2 single points on 3 structures in our DFT code, with a search for lower electronic states (146 atoms): 279 s on 16 vCPUs (AMD EPYC).", "RPBE single points on 3 structures in our DFT code, with a search for lower electronic states (146 atoms): 298 s on 16 vCPUs (AMD EPYC).", "HSE06-D3(BJ) single points on 3 structures in our DFT code, with a search for lower electronic states (146 atoms): 72 s on one H200.", "r²SCAN+rVV10 force constants by finite differences in our DFT code, 4 runs (144 to 146 atoms): 860 to 1,372 s each on 16 vCPUs (AMD EPYC).", "r²SCAN+rVV10 force constants by finite differences in our DFT code (2 atoms): 21 s on 8 vCPUs (AMD EPYC)."]}